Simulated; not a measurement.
{"formula": "RbPbSbBr6", "space_group": "P312", "property": "refractive index and optical absorption", "method": {"name": "r²SCAN with spin–orbit coupling, by independent particles, with the shift that would give HSE06's gap without the coupling, and without excitons, local fields or phonons", "program": "dft", "known_error": "In our tests it missed 15 measured gaps of compounds of Tl, Pb or Bi by 0.4 eV on average, mostly too low, and eight refractive indices were 4% too high."}, "notes": ["Each transition is smeared by 0.1 eV, which limits how well an onset is placed.", "In our tests on five halides of Tl or Pb, HSE06's gap with the coupling was 0.4 to 1.0 eV narrower than the measured one.", "The remaining notes are on the crystal's structure and ground state.", "Without spin–orbit coupling, the gap in r²SCAN+rVV10 of a halide of Tl or Pb is typically about 10% too narrow.", "With spin–orbit coupling a gap in r²SCAN+rVV10 is usually too narrow, so it needn't be nearer the real one than the gap without."], "values": {"refractive_index_at_long_wavelengths": 2.08, "electronic_permittivity": 4.32, "refractive_index_at_589_nm": 2.21, "refractive_index_at_589_nm_by_polarisation": {"across c": 2.23, "along c": 2.19}, "birefringence_at_long_wavelengths": 0.027, "birefringence_at_589_nm": 0.041, "abbe_number": 9.7, "onset_of_direct_absorption_at_1_per_μm_eV": 3.13, "onset_above_band_gap_eV": 0.08, "onset_of_direct_absorption_at_10_per_μm_eV": 3.41, "direct_absorption_at_589_nm_per_μm": 0, "efficiency_of_an_ideal_solar_cell_0.5_μm_thick_by_direct_absorption_percent": 3.4}, "structure": {"cell": {"a": 7.559, "c": 7.058}, "sites": [["Rb", "1a", 0, 0, 0], ["Pb", "1d", "1/3", "2/3", 0.5], ["Sb", "1f", "2/3", "1/3", 0.5], ["Br", "6l", 0.3839, 0.0208, 0.2609]], "relaxed_in": "r²SCAN+rVV10", "starting_structure": "a calculated one from the Alexandria database"}, "ground_state": {"method": "r²SCAN+rVV10", "program": "dft", "energy_above_hull_meV_per_atom": 54, "magnetic_order": "none"}, "notes_on_the_results": {"notes": ["Every transition is moved up by 0.41 eV, which without the coupling would make the least direct gap 3.39 eV, as in HSE06. The coupling narrows r²SCAN's least direct gap by 0.33 eV, to 2.64 eV, which the shift makes 3.05 eV. It narrows r²SCAN's band gap by 0.33 eV, and the same change turns the 3.39 eV in HSE06 into 3.05 eV.", "Some polarisation reaches 1 per μm at 3.08 eV, and at 3.17 eV all of them do, a spread of 0.08 eV. By axis, it is first reached at 3.17 eV across c and 3.08 eV along c.", "Up to 10 eV, the mean ε₂, smoothed by 0.1 eV, has peaks of 7.0 at 5.8 eV and 3.3 at 6.8 eV.", "Sunlight (AM1.5G) offers 1.6 mA/cm² above the band gap of 3.05 eV, of which a film 500 nm thick on a mirror, with no reflection at its front, absorbs 1.3. With only the radiative loss of a perfect absorber with that gap, a film's efficiency would be 3.4%.", "Without the coupling, by the same functional and shift, absorption would reach 1 per μm at 3.45 eV, which is 0.06 eV above its band gap of 3.39 eV; the spread between polarisations would be 0.11 eV; the index at 589 nm would be 2.17; the Abbe number would be 11.5; a film's efficiency would be 1.5%."]}, "run_times": {"this_property": ["r²SCAN single point, 2 runs (9 atoms): 15 s (150 k-points) and 16 s (36 k-points) on 4 vCPUs (Intel Xeon).", "r²SCAN single point with band energies, 2 runs (9 atoms, 36 k-points): 10 s (bands at 3 k-points) and 34 s (bands at 38 k-points) on 4 vCPUs (Intel Xeon).", "HSE06 single point with band energies (9 atoms, 36 k-points, bands at 3 k-points): 66 s on 16 vCPUs (Intel Xeon).", "r²SCAN+SOC single point with band energies (9 atoms, 36 k-points, with a search for the band edges over many further k-points): 6 s on 16 vCPUs (AMD EPYC).", "r²SCAN+SOC single point with independent-particle optics (9 atoms, 4×4×4 k-mesh, 16×16×16 k-mesh for the optics, 198 bands): 6.0 min on 16 vCPUs (AMD EPYC).", "r²SCAN single point with independent-particle optics (9 atoms, 4×4×4 k-mesh, 16×16×16 k-mesh for the optics, 99 bands): 59 s on 16 vCPUs (AMD EPYC).", "r²SCAN single point with independent-particle optics (9 atoms, 4×4×4 k-mesh, 99 bands, k·p interpolation between the k-points): 78 s on 4 vCPUs (Intel Xeon).", "Together these used 2.4 vCPU-hours."]}}